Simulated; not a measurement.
{"formula": "Y4CoAu", "space_group": "P-1", "property": "orbital make-up of the electronic states", "method": {"name": "r²SCAN, with Löwdin's projections of the states", "program": "our DFT code", "known_error": "In our tests on 61 crystals, our DFT code and VASP agreed within 0.05 eV on a centre and 1 point on a share nine times in ten, but another choice of orbitals often changes a share by 10 to 60% of itself, and typically moves a centre by 0.1 eV, or by 0.3 for an early metal's d and 0.7 for a metal's p."}, "notes": ["Our DFT code projects the states on free atoms' orbitals, made orthogonal by Löwdin's method, and our own script averages over energy, so counts and shares are approximate.", "A shell's centre is the mean energy of the middle 80% of its filled states, over all its element's atoms, and its marks are the means around their 10% and 90% points. Its count includes its share of the bonds, so a formally empty shell has one too.", "Energies are from the Fermi level, and states are counted down to −12 eV, or −17 for Y 4d. A shell may have gaps between its marks, so its centre is a mean and needn't be a level. Weight in a distant band can pull a mark far out, and the centre too.", "Densities of states are of both spins, and are converged to about 5%, except beside narrow peaks and in dips. Those at the Fermi level are averaged over about 0.1 eV, so beside a steep edge they take in its tail.", "The rest of the states lies in shells that aren't named, such as most elements' outer s, or in no orbital, as between the atoms. Most metals' empty p shells aren't projected on, so their neighbours' counts and shares take in part of that weight.", "The d shell of Y is wide enough to take in part of the neighbours' states, so its weight in the filled states and at the Fermi level can be too high.", "These states are calculated without spin–orbit coupling, which would split Au 5d.", "The remaining notes are on the crystal's structure and ground state.", "r²SCAN puts the magnetic metals Cr, Fe and Co too low in energy beside many of their compounds, so one that has been made can seem unstable, most of all where that element is among its competing phases.", "r²SCAN can give a metal moments that are too large, or that the real one lacks, and can choose the wrong order."], "caution": "The crystal's structure or ground state is in some doubt; see the notes after the results.", "structure": {"cell": {"a": 6.274, "b": 7.37, "c": 7.765, "alpha": 109.77, "beta": 100.64, "gamma": 104.75}, "sites": [["Y", "2i", 0.017, 0.36, 0.2302], ["Y", "2i", 0.1851, 0.8546, 0.2735], ["Y", "2i", 0.3682, 0.1612, 0.9696], ["Y", "2i", 0.3823, 0.3821, 0.6547], ["Co", "2i", 0.2498, 0.5053, 1], ["Au", "2i", 0.3694, 0.783, 0.6244]], "relaxed_in": "r²SCAN", "starting_structure": "a calculated one from the Alexandria database"}, "values": {"filled_shells": {"Y 4d": {"electrons_per_atom": 2.1, "centre_eV": -1.49, "lower_mark_eV": -4.2, "upper_mark_eV": -0.2}, "Co 3d": {"electrons_per_atom": 7.9, "centre_eV": -1.87, "lower_mark_eV": -2.6, "upper_mark_eV": -0.9}, "Au 5d": {"electrons_per_atom": 9.5, "centre_eV": -5.04, "lower_mark_eV": -5.2, "upper_mark_eV": -4.8}}, "states_at_the_fermi_level_per_eV_per_atom": 0.72, "mean_states_per_eV_per_atom_in_ranges_from_the_fermi_level": {"−1.5 to 0 eV": 1.0, "−0.3 to 0 eV": 0.96, "0 to 0.3 eV": 0.66, "0 to 1.5 eV": 1.12}, "shares_at_the_fermi_level_percent": {"Y 4d": 69, "Co 3d": 8, "Au 5d": 2, "the rest": 21}, "states_at_the_fermi_level_per_eV_per_atom_of_its_element": {"Y 4d": 0.75, "Co 3d": 0.35, "Au 5d": 0.068}}, "ground_state": {"method": "r²SCAN", "program": "our DFT code", "energy_above_hull_meV_per_atom": 68, "magnetic_order": "antiferromagnetic"}, "notes_on_the_results": {"notes": ["Within 1.5 eV of the Fermi level the density of states, per eV and atom and averaged over about 0.1 eV, is highest (1.49) at +1.35 eV. Within 1.5 eV of the Fermi level it is lowest (0.57) at +0.15 eV.", "The remaining notes are on the crystal's structure and ground state.", "The crystal's relaxation began in space group C2/c with 12 atoms in the primitive cell, and didn't keep that symmetry.", "Against the structure on which the magnetic orders were first compared, the lowest one's relaxation strains the crystal by up to 8.2% and shifts atoms by up to 0.20 Å."]}, "run_times": {"this_property": ["Our DFT code, r²SCAN single point with density of states (24 atoms, 90 k-points, 528-point k-mesh for the density of states, spin-polarised): 17 min on 16 vCPUs (AMD EPYC).", "Our DFT code, r²SCAN single point with density of states (24 atoms, 90 k-points, 528-point k-mesh for the density of states, spin-polarised): 12 min on 32 vCPUs (AMD EPYC).", "Our DFT code, r²SCAN single point with density of states, with its SCF unconverged (24 atoms, 90 k-points, 528-point k-mesh for the density of states, spin-polarised): 5.5 min on 16 vCPUs (AMD EPYC).", "Together these used 12 vCPU-hours."]}}